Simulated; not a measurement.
{"material": "amorphous Al₀.₅Zr₀.₅O₁.₅N₀.₁₇ on 4H-SiC", "family": "amorphous insulators on GaN and silicon carbide", "design": {"channel": "4H-SiC", "host": "Zr", "guest": "Al", "share": 0.5, "nitrogen": 0.1}, "what": "one cell of amorphous Al₀.₅Zr₀.₅O₁.₅N₀.₁₇", "formula": "Al21Zr21N7O63", "method": "Quenched from the melt with the learned potential PET-MAD, which also gave the vibrations, and relaxed with its cell in r²SCAN (our DFT code). The gap with vibrations is from one snapshot, so its difference from the gap at rest is noisy. A gap is at Γ. It passes over one filled level for every 20 anions, and up to as many empty ones that are spread over fewer than ten atoms. The optical permittivity is from r²SCAN in VASP.", "check_against_measurements": {"summary": "Barriers for holes were compared with 18 photoemission values from three groups, mostly of simple oxides on GaN. A change of insulator within one group's values was 0.63 eV off, against 1.03 eV for predicting no change, but among the metal oxides alone it was hardly better than predicting no change. Barriers for electrons failed the same check (1.6 eV off, no better than no change), and oxynitrides, the interface's own dipole and the other properties are unchecked.", "properties": {"barrier for holes": {"bar": "missed, with an error in a change of 0.63 eV, where 0.5 was allowed and predicting no change gives 1.03", "least_change_taken_as_resolved": "0.65 eV"}}, "failed": {"barrier for electrons": "an error in a change of 1.63 eV, against a bar of 0.50 and 1.60 for predicting no change"}}, "known_limit": "Against 12 measured cases on GaN and SiC, ten of this method's conduction edges were within about 0.8 eV, as often high as low. MgO's was about 3 eV too low, and that of an oxide of Al and Ti 1.5 eV too high. So a change in the barrier for electrons between insulators was no better than predicting none.", "caveats": ["By our own rule, a cell is partly crystallised if its cations' strongest Bragg peak is over half a perfect crystal's. Glassy ones have 0.15 to 0.4 of it, and some lie between.", "The hybrid's gaps of these glasses can miss those of real films by about 2 eV either way. Silica's is 9.9 eV against a measured 8.9 (Afanas'ev and Stesmans, 2000), and MgO's barriers on GaN are 2.3 eV for holes and 0.1 for electrons, against a measured 1.2 and 2.8 (Supardan and colleagues, 2019)."], "quench_ps": 13.8, "partly_crystallised": false, "density_g_cm3": 4.216, "optical_permittivity_zz": 3.877, "gap_ev": {"r2scan": 4.017, "hse06": 4.995, "dielectric_dependent_pbe0": 5.83, "dielectric_dependent_pbe0_with_vibrations": 5.542}, "cations": {"Al": {"anions_around": 4.286, "median_bond_angstrom": 1.8}, "Zr": {"anions_around": 6.238, "median_bond_angstrom": 2.144}}, "largest_force_left_ev_angstrom": 0.03, "structure_from_learned_potential": {"lattice_angstrom": [[11.225, 0.0, 0.0], [0.0, 11.225, 0.0], [0.0, 0.0, 11.225]], "sites_fractional": [["O", 0.5509, 0.0296, 0.8473], ["O", 0.1166, 0.9317, 0.5671], ["O", 0.6119, 0.2837, 0.3146], ["Al", 0.3427, 0.51, 0.0699], ["O", 0.8661, 0.2597, 0.4624], ["Zr", 0.4657, 0.5734, 0.8078], ["Zr", 0.2598, 0.3324, 0.8818], ["O", 0.3752, 0.9364, 0.9366], ["Zr", 0.0982, 0.5537, 0.9952], ["O", 0.985, 0.4881, 0.1249], ["O", 0.8154, 0.6205, 0.3838], ["O", 0.6312, 0.5969, 0.8723], ["N", 0.0681, 0.6961, 0.2862], ["O", 0.8291, 0.7337, 0.8515], ["O", 0.2127, 0.3085, 0.5604], ["Zr", 0.7861, 0.8004, 0.6834], ["Al", 0.5949, 0.9658, 0.1594], ["Zr", 0.8047, 0.1318, 0.0101], ["O", 0.4789, 0.0708, 0.1138], ["Zr", 0.6353, 0.4677, 0.2144], ["O", 0.7345, 0.2596, 0.6704], ["Al", 0.3932, 0.0598, 0.5329], ["Al", 0.9351, 0.367, 0.1999], ["Al", 0.603, 0.3679, 0.6443], ["O", 0.3588, 0.8612, 0.2042], ["O", 0.3251, 0.4302, 0.7379], ["O", 0.1496, 0.9242, 0.828], ["O", 0.0174, 0.4541, 0.4093], ["Al", 0.5361, 0.3272, 0.9476], ["O", 0.1579, 0.9639, 0.2699], ["N", 0.2533, 0.6473, 0.0508], ["O", 0.8759, 0.2017, 0.8624], ["Al", 0.1721, 0.974, 0.4303], ["O", 0.6615, 0.2103, 0.9419], ["N", 0.5469, 0.9423, 0.3142], ["O", 0.4141, 0.1529, 0.402], ["Zr", 0.4323, 0.8017, 0.3778], ["O", 0.764, 0.0123, 0.6699], ["Al", 0.6136, 0.9952, 0.712], ["N", 0.2193, 0.3972, 0.0523], ["O", 0.5484, 0.6006, 0.344], ["Al", 0.0281, 0.8118, 0.5995], ["O", 0.5947, 0.3703, 0.8048], ["O", 0.7676, 0.6312, 0.6137], ["O", 0.6171, 0.3882, 0.0673], ["Zr", 0.8471, 0.47, 0.489], ["Al", 0.8109, 0.7807, 0.4049], ["Al", 0.4985, 0.2814, 0.4245], ["Al", 0.8656, 0.9579, 0.183], ["N", 0.3293, 0.9429, 0.4343], ["O", 0.6752, 0.4319, 0.5112], ["O", 0.2366, 0.453, 0.2967], ["Zr", 0.1405, 0.0551, 0.713], ["O", 0.1304, 0.8472, 0.0363], ["Al", 0.3886, 0.5269, 0.3237], ["Zr", 0.6046, 0.6227, 0.5182], ["O", 0.5223, 0.5182, 0.6436], ["O", 0.8983, 0.8265, 0.5214], ["O", 0.741, 0.0823, 0.4473], ["O", 0.423, 0.4565, 0.9433], ["O", 0.4198, 0.4148, 0.4275], ["O", 0.9401, 0.0759, 0.2531], ["O", 0.5389, 0.0146, 0.5747], ["O", 0.1172, 0.1227, 0.4221], ["Zr", 0.2712, 0.79, 0.9086], ["Al", 0.0921, 0.1171, 0.2629], ["O", 0.7296, 0.0561, 0.1746], ["O", 0.1378, 0.2086, 0.8251], ["O", 0.4833, 0.2839, 0.5854], ["O", 0.8511, 0.2548, 0.127], ["O", 0.9576, 0.859, 0.7325], ["Zr", 0.0603, 0.2824, 0.4895], ["O", 0.2393, 0.1749, 0.2059], ["Al", 0.7383, 0.2956, 0.8268], ["O", 0.986, 0.1675, 0.6385], ["Zr", 0.1985, 0.7793, 0.1871], ["O", 0.3071, 0.6706, 0.7619], ["O", 0.452, 0.7309, 0.9053], ["Zr", 0.1458, 0.5817, 0.4047], ["O", 0.4666, 0.7279, 0.5345], ["O", 0.9489, 0.6821, 0.0287], ["O", 0.4456, 0.4896, 0.1833], ["Zr", 0.9028, 0.659, 0.2083], ["Zr", 0.9887, 0.3216, 0.7766], ["O", 0.0828, 0.6685, 0.5761], ["N", 0.1074, 0.4493, 0.8386], ["Al", 0.4467, 0.0745, 0.9565], ["O", 0.4097, 0.2253, 0.9313], ["Zr", 0.1761, 0.57, 0.7047], ["O", 0.8376, 0.424, 0.8569], ["O", 0.6786, 0.818, 0.4853], ["O", 0.2601, 0.5334, 0.5462], ["O", 0.0559, 0.2825, 0.2576], ["O", 0.102, 0.6877, 0.8534], ["Al", 0.5401, 0.8626, 0.903], ["Al", 0.6318, 0.9686, 0.4501], ["Zr", 0.9885, 0.8294, 0.913], ["Al", 0.8185, 0.1456, 0.5876], ["O", 0.8967, 0.967, 0.0226], ["Al", 0.3466, 0.3972, 0.5758], ["O", 0.3082, 0.6665, 0.3311], ["Zr", 0.3626, 0.0382, 0.2576], ["O", 0.6218, 0.841, 0.7565], ["O", 0.9687, 0.4098, 0.6225], ["O", 0.6212, 0.8833, 0.033], ["Zr", 0.7749, 0.2017, 0.3091], ["Al", 0.2011, 0.332, 0.2009], ["O", 0.8106, 0.3993, 0.294], ["N", 0.835, 0.8208, 0.2515], ["Zr", 0.7822, 0.5829, 0.9406], ["O", 0.2989, 0.0799, 0.6549], ["O", 0.7449, 0.5813, 0.1238]]}, "structure_after_r2scan": {"lattice_angstrom": [[11.74, 0.291, 0.118], [0.291, 10.796, -0.165], [0.118, -0.165, 11.162]], "sites_fractional": [["O", 0.5411, 0.9914, 0.85], ["O", 0.134, 0.945, 0.5792], ["O", 0.6198, 0.2998, 0.3112], ["Al", 0.3415, 0.5162, 0.0728], ["O", 0.8654, 0.2316, 0.4804], ["Zr", 0.467, 0.5893, 0.8159], ["Zr", 0.2686, 0.3341, 0.8828], ["O", 0.3071, 0.9931, 0.9055], ["Zr", 0.0997, 0.5566, 0.003], ["O", 0.9729, 0.4693, 0.0972], ["O", 0.8449, 0.6176, 0.3888], ["O", 0.6229, 0.6434, 0.8926], ["N", 0.0703, 0.6552, 0.2603], ["O", 0.8327, 0.7378, 0.8442], ["O", 0.2289, 0.2998, 0.5606], ["Zr", 0.8002, 0.804, 0.6761], ["Al", 0.6038, 0.9517, 0.1489], ["Zr", 0.7847, 0.1252, 0.9991], ["O", 0.4816, 0.0462, 0.0954], ["Zr", 0.6217, 0.4715, 0.216], ["O", 0.7217, 0.2722, 0.6685], ["Al", 0.3967, 0.0599, 0.5255], ["Al", 0.9284, 0.3489, 0.1768], ["Al", 0.602, 0.3901, 0.6438], ["O", 0.3425, 0.8604, 0.1968], ["O", 0.3329, 0.4369, 0.7354], ["O", 0.1375, 0.8953, 0.8123], ["O", 0.0233, 0.4407, 0.4386], ["Al", 0.5341, 0.3304, 0.9394], ["O", 0.1252, 0.9424, 0.2879], ["N", 0.2512, 0.6545, 0.0477], ["O", 0.869, 0.2053, 0.8638], ["Al", 0.1761, 0.9799, 0.4352], ["O", 0.6551, 0.2103, 0.9169], ["N", 0.5457, 0.9208, 0.2992], ["O", 0.434, 0.1552, 0.3979], ["Zr", 0.4295, 0.785, 0.3563], ["O", 0.7429, 0.0145, 0.6684], ["Al", 0.599, 0.9779, 0.7054], ["N", 0.2288, 0.4, 0.0562], ["O", 0.5696, 0.6224, 0.3403], ["Al", 0.0368, 0.8375, 0.6131], ["O", 0.5955, 0.4011, 0.8084], ["O", 0.7834, 0.6255, 0.6085], ["O", 0.6001, 0.3877, 0.0676], ["Zr", 0.8497, 0.4649, 0.5034], ["Al", 0.8336, 0.7841, 0.4079], ["Al", 0.5122, 0.2863, 0.4236], ["Al", 0.863, 0.9569, 0.179], ["N", 0.329, 0.9524, 0.4204], ["O", 0.6772, 0.4439, 0.5084], ["O", 0.223, 0.428, 0.3061], ["Zr", 0.1858, 0.055, 0.7489], ["O", 0.1175, 0.8558, 0.0422], ["Al", 0.3498, 0.506, 0.3246], ["Zr", 0.6148, 0.6432, 0.5159], ["O", 0.5317, 0.5501, 0.6492], ["O", 0.9157, 0.838, 0.5222], ["O", 0.7063, 0.0896, 0.4395], ["O", 0.4225, 0.4668, 0.944], ["O", 0.4235, 0.4219, 0.4275], ["O", 0.9278, 0.0776, 0.2588], ["O", 0.5343, 0.0044, 0.5678], ["O", 0.1099, 0.1307, 0.4157], ["Zr", 0.2626, 0.807, 0.9156], ["Al", 0.0798, 0.1056, 0.2615], ["O", 0.725, 0.0504, 0.1726], ["O", 0.1518, 0.205, 0.8683], ["O", 0.494, 0.2982, 0.5853], ["O", 0.8289, 0.2497, 0.1178], ["O", 0.9467, 0.8807, 0.7375], ["Zr", 0.0725, 0.2753, 0.5263], ["O", 0.2398, 0.1547, 0.2087], ["Al", 0.7382, 0.3098, 0.8234], ["O", 0.0493, 0.1751, 0.6773], ["Zr", 0.1848, 0.779, 0.1916], ["O", 0.3083, 0.6788, 0.7707], ["O", 0.4417, 0.7665, 0.9069], ["Zr", 0.1281, 0.579, 0.4156], ["O", 0.4785, 0.7578, 0.5201], ["O", 0.9376, 0.6823, 0.0259], ["O", 0.4341, 0.5029, 0.1937], ["Zr", 0.9004, 0.6409, 0.2075], ["Zr", 0.9977, 0.3152, 0.8005], ["O", 0.0852, 0.68, 0.5883], ["N", 0.1176, 0.4483, 0.84], ["Al", 0.4339, 0.0632, 0.9432], ["O", 0.4204, 0.2255, 0.9221], ["Zr", 0.1847, 0.5767, 0.7126], ["O", 0.8263, 0.4369, 0.8634], ["O", 0.7007, 0.8207, 0.4846], ["O", 0.2544, 0.5324, 0.5429], ["O", 0.0528, 0.2635, 0.2104], ["O", 0.1008, 0.6824, 0.8618], ["Al", 0.5826, 0.819, 0.895], ["Al", 0.6206, 0.957, 0.4372], ["Zr", 0.9857, 0.8291, 0.9103], ["Al", 0.7726, 0.1439, 0.5766], ["O", 0.8935, 0.9684, 0.02], ["Al", 0.3478, 0.3954, 0.5745], ["O", 0.2912, 0.662, 0.3388], ["Zr", 0.376, 0.0387, 0.2524], ["O", 0.6321, 0.8178, 0.7333], ["O", 0.9543, 0.3956, 0.6459], ["O", 0.6522, 0.8623, 0.0255], ["Zr", 0.783, 0.2005, 0.3128], ["Al", 0.1937, 0.3162, 0.192], ["O", 0.8351, 0.3848, 0.3039], ["N", 0.8468, 0.8172, 0.2521], ["Zr", 0.7788, 0.5988, 0.9471], ["O", 0.3235, 0.0869, 0.6609], ["O", 0.7454, 0.5709, 0.1304]]}, "run_times": ["r²SCAN and HSE06 on the channel's crystal in our DFT code (8 atoms): 8 s on 16 vCPUs (Intel Xeon).", "melt, quench and vibrations of the glass with PET-MAD, 6 runs (112 atoms): 887 to 1,583 s each on 4 vCPUs (AMD EPYC, Intel Xeon).", "r²SCAN relaxation of the glass in our DFT code, 6 runs (112 atoms): 114 to 957 s each on 16 vCPUs (AMD EPYC).", "levels of the glass in our DFT code, once with HSE06 and twice with dielectric-dependent PBE0, 6 runs (112 atoms): 192 to 459 s each on 16 vCPUs (AMD EPYC, Intel Xeon).", "melt and quench of the insulator on the channel with PET-MAD, 10 runs (286 atoms): 1,195 to 3,772 s each on 16 vCPUs (AMD EPYC).", "r²SCAN relaxation of the stack in our DFT code, 10 runs (382 atoms): 178 to 679 s each on 16 vCPUs (AMD EPYC, Intel Xeon)."]}